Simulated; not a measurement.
{"material": "amorphous SiO₂/largely crystalline HfO₂ with an oxide layer of Tb, at 10.9×10¹⁴ cations/cm²", "family": "thinner and thicker dipole layers between amorphous silica and largely crystalline hafnia", "design": {"dopant": "Tb", "codopant": null, "share": 50, "cations": 12}, "added_cations_1e14_per_cm2": {"Tb": 10.88}, "method": "Learned potentials made this structure. NEP89 quenched the two films, and PET-MAD relaxed them, and then, with every mass set to 25 u, melted the middle of the stack at 5000 K, held it at 3200 K for 4.5 ps, cooled it to 1400 K in 9 ps and then to 100 K, and relaxed it. r²SCAN in our DFT code at 500 eV (PAW, Γ point, dipole correction) then relaxed it for up to 12 steps, towards 0.12 eV/Å. Atoms tagged 0 stayed where the potentials put them, and those tagged 2 moved as one body. The undoped stacks' and crystalline oxides' values were calculated beforehand in our DFT code, with the same PAW files. A threshold shift is the vacuum step of a blank, which is the same stack with a layer of HfO₂, less this stack's. The learned potential is poor for open 4f shells, so it melted Y in place of Tb, and only the DFT relaxation tells the two apart. There Tb is trivalent, with its 4f electrons held in the core, so their levels are left out of the gap. The blank's layer has as many cations as this one. What HSE06 adds to the blank is taken from a blank with eight. No cell was tested for whether bonds still join the silica to the hafnia.", "check_against_measurements": "At this dose the method failed its check. With La, Al and Y, mean shifts from the blank were 0.37 V off, where predicting no shift gives 0.29, though the three came out in the measured order. From the stack with no layer, which wasn't the check's zero, they were 0.20 V off. The measured values were interpolated or scaled from other doses, and the other elements and quantities are unchecked at this one. No measured shift was compared for Tb.", "limits": "There is no silicon channel, gate metal or fixed charge, and the layer was put at the interface by hand. The potentials have no explicit long-range electrostatics. PET-MAD's energies favour large dipoles more than r²SCAN's do, so it probably exaggerates differences between layers. The slab's free faces can set its gap. The melt's height is fixed by an assumed volume for each oxide, which the added thickness mostly repeats.", "note": "This is one small glass. Its step scatters from glass to glass by 0.6 to 1.2 V, depending on the layer, so only the mean of many is a prediction. A state's shares are as our DFT code divides it among the atoms, and another division would give other shares.", "caution": "Some of these results are doubtful; see the notes after them.", "zero_of_the_shifts": "The blank only adds HfO₂ to HfO₂, which should shift nothing, yet its vacuum step lies 0.41 ± 0.05 V from that of the stack with no layer, for an unknown cause. So the zero of these shifts is unsure by about that much, and those from the blank were mostly more negative than the measured ones.", "threshold_shift_of_all_cells_V": {"mean": -0.633, "standard_error": 0.089, "cells": 128, "mean_from_the_stack_with_no_layer": -0.223}, "r2SCAN": {"vacuum_step_hafnia_less_silica_eV": 0.813, "slab_gap_eV": 3.108, "highest_filled_state_shares": {"Si": 0.0, "O": 0.96, "Hf": 0.04, "Tb": 0.0}, "lowest_empty_state_shares": {"Si": 0.29, "O": 0.63, "Hf": 0.0, "Tb": 0.08}, "threshold_shift_V": -2.665, "largest_force_left_eV_per_angstrom": 0.039, "dopants": {"Tb": {"effective_coordination_number": 5.37, "oxygen_bond_angstrom": 2.278, "share_of_its_oxygens_on_Si": 0.43, "share_of_its_oxygens_on_Hf": 0.46}}, "Si_O_Si_bridges": 41, "oxygens_on_one_Si": 14, "O_O_bonds": 0}, "structure_from_the_learned_potentials": {"cell_angstrom": [10.5, 10.5, 31.0], "elements": "Si O O O O O O Si O Si O O Si O Si Si O O O O O O O Si O Si Si Si O Si O O Si O Si O O O Si Si O O O O O O Si Si O O O O O O Si Si O O O O O Si Si O O O O Si O Si O Si Hf O O Hf O O Hf Hf Hf O O Hf O O Hf O O O O O O Hf Hf O O Hf O O O O O O O O Hf O O Hf O O Hf Hf O O Hf O O O O O O Hf O Hf O O O Hf O O O Hf Hf Hf Hf O O O O O Hf Hf O O O Tb O O Tb O O Tb O Tb O Tb O O Tb Tb Tb O O Tb O O O Tb Tb O Tb O", "tags": "111010101010111010011001010101100011111010010110000111001101001101000001211112221112221121212212111211121112221221221211222121111212212121212222111111111111111111111111111111", "positions_angstrom": [[9.228, 2.799, 13.086], [3.042, 10.014, 11.26], [4.172, 5.201, 10.222], [4.388, 4.452, 6.32], [1.135, 5.634, 13.513], [7.135, 4.186, 6.253], [4.544, 10.459, 14.252], [8.097, 5.47, 6.629], [7.855, 2.315, 12.281], [2.338, 1.19, 6.065], [6.539, 1.495, 10.049], [5.652, 2.505, 7.698], [5.039, 6.684, 9.686], [6.598, 6.384, 10.261], [10.394, 5.473, 12.557], [0.326, 8.301, 8.69], [10.061, 9.432, 12.57], [5.387, 7.601, 8.298], [7.51, 8.94, 7.231], [8.63, 8.417, 15.327], [4.838, 4.001, 14.549], [2.685, 3.723, 8.033], [7.8, 0.941, 7.822], [1.036, 3.263, 11.25], [9.202, 10.196, 5.676], [6.874, 2.722, 11.07], [0.176, 9.542, 6.007], [3.984, 3.644, 10.697], [9.549, 5.746, 5.928], [5.411, 9.552, 15.307], [1.527, 7.886, 11.626], [5.148, 8.707, 6.036], [6.307, 1.23, 8.469], [0.181, 9.492, 7.622], [2.656, 8.58, 10.651], [4.302, 4.588, 17.21], [9.909, 8.336, 10.013], [4.258, 2.054, 16.388], [7.336, 5.183, 9.375], [5.132, 10.328, 6.292], [9.209, 2.266, 14.594], [1.743, 5.409, 6.092], [5.978, 4.854, 8.534], [0.391, 4.723, 11.159], [0.517, 6.892, 7.899], [3.659, 2.343, 9.722], [4.901, 3.539, 16.096], [0.481, 6.482, 6.325], [0.49, 7.967, 5.54], [2.345, 2.781, 5.607], [3.814, 0.568, 5.747], [4.075, 7.678, 10.551], [1.895, 8.593, 9.216], [9.652, 6.84, 12.129], [2.765, 4.144, 6.462], [6.256, 7.944, 6.967], [7.669, 3.939, 10.335], [4.298, 9.05, 16.406], [8.501, 5.274, 8.204], [5.349, 3.219, 11.545], [6.557, 0.323, 5.63], [7.849, 10.387, 6.56], [7.313, 7.49, 15.362], [6.504, 10.372, 16.184], [1.267, 0.123, 5.435], [1.05, 2.492, 9.817], [5.297, 0.058, 7.918], [2.272, 2.344, 8.778], [1.971, 1.234, 7.648], [5.749, 4.013, 7.144], [7.004, 6.656, 6.349], [10.396, 8.212, 11.62], [9.953, 2.186, 25.13], [9.638, 2.143, 19.927], [4.451, 6.131, 19.47], [0.574, 5.596, 21.482], [1.9, 0.385, 21.813], [3.555, 3.934, 25.556], [2.113, 7.433, 24.035], [4.704, 5.683, 25.122], [0.316, 5.509, 18.024], [4.579, 0.449, 21.506], [7.118, 7.432, 21.829], [9.951, 5.685, 25.138], [5.953, 5.684, 23.538], [5.995, 0.432, 25.504], [0.548, 2.228, 21.498], [1.792, 3.937, 21.931], [8.804, 7.436, 25.565], [9.816, 9.61, 19.696], [8.807, 0.442, 25.564], [9.165, 3.865, 17.926], [8.804, 3.934, 25.56], [4.702, 9.18, 25.128], [0.446, 9.269, 21.456], [0.703, 9.178, 23.553], [7.985, 0.729, 18.313], [8.427, 3.927, 20.143], [9.23, 4.447, 13.194], [0.746, 3.936, 25.503], [9.867, 7.489, 21.481], [6.086, 8.254, 14.481], [7.084, 3.983, 21.87], [3.231, 9.182, 23.741], [9.84, 0.472, 21.82], [4.45, 1.873, 19.391], [3.138, 7.428, 20.363], [8.482, 2.186, 23.741], [0.747, 0.435, 25.503], [7.368, 7.435, 24.031], [4.606, 3.985, 21.14], [3.555, 7.433, 25.555], [9.954, 9.184, 25.14], [5.778, 5.689, 21.337], [8.481, 9.187, 23.754], [3.227, 5.683, 23.739], [8.396, 0.477, 20.284], [0.71, 2.184, 23.547], [7.232, 5.678, 19.879], [7.066, 0.39, 21.838], [0.701, 5.688, 23.551], [3.234, 2.182, 23.746], [5.996, 3.94, 25.503], [5.606, 2.242, 21.361], [3.556, 0.431, 25.559], [5.752, 9.158, 21.356], [9.78, 3.914, 21.67], [1.315, 8.942, 15.588], [6.513, 3.344, 16.514], [7.369, 0.436, 24.036], [1.852, 7.39, 21.957], [8.48, 5.686, 23.75], [5.995, 7.43, 25.499], [8.481, 7.348, 20.059], [7.366, 3.936, 24.031], [3.073, 0.392, 20.011], [4.702, 2.183, 25.135], [10.28, 5.605, 16.107], [5.956, 2.19, 23.552], [1.421, 3.852, 17.887], [0.745, 7.435, 25.512], [5.956, 9.179, 23.546], [2.117, 3.933, 24.03], [2.118, 0.432, 24.032], [6.707, 7.475, 16.893], [2.134, 0.329, 18.03], [9.472, 7.53, 18.228], [8.166, 9.327, 17.393], [3.79, 6.571, 15.183], [7.016, 2.344, 19.919], [5.153, 5.929, 13.826], [7.242, 9.073, 19.822], [1.83, 9.016, 19.938], [3.278, 0.936, 12.765], [1.774, 0.836, 14.199], [10.294, 10.217, 14.6], [10.087, 0.069, 16.836], [3.238, 3.976, 19.245], [9.759, 5.547, 19.835], [1.788, 2.102, 19.894], [0.812, 8.953, 17.896], [4.513, 6.877, 17.279], [6.112, 1.589, 17.798], [4.596, 7.405, 21.745], [1.892, 6.929, 17.522], [2.905, 0.244, 15.981], [2.663, 3.365, 11.734], [7.218, 5.958, 14.802], [1.833, 5.771, 19.892], [8.532, 4.234, 15.82], [0.27, 1.967, 18.074], [4.333, 9.092, 19.776], [1.579, 6.793, 15.265], [0.099, 2.385, 12.252]]}, "structure_after_r2SCAN": {"cell_angstrom": [10.5, 10.5, 31.0], "elements": "Si O O O O O O Si O Si O O Si O Si Si O O O O O O O Si O Si Si Si O Si O O Si O Si O O O Si Si O O O O O O Si Si O O O O O O Si Si O O O O O Si Si O O O O Si O Si O Si Hf O O Hf O O Hf Hf Hf O O Hf O O Hf O O O O O O Hf Hf O O Hf O O O O O O O O Hf O O Hf O O Hf Hf O O Hf O O O O O O Hf O Hf O O O Hf O O O Hf Hf Hf Hf O O O O O Hf Hf O O O Tb O O Tb O O Tb O Tb O Tb O O Tb Tb Tb O O Tb O O O Tb Tb O Tb O", "tags": "111010101010111010011001010101100011111010010110000111001101001101000001211112221112221121212212111211121112221221221211222121111212212121212222111111111111111111111111111111", "positions_angstrom": [[9.194, 2.847, 13.004], [3.064, 10.063, 11.128], [4.154, 5.238, 10.144], [4.388, 4.452, 6.32], [1.124, 5.553, 13.36], [7.135, 4.186, 6.253], [4.597, 10.595, 14.014], [8.097, 5.47, 6.629], [7.798, 2.318, 12.268], [2.338, 1.19, 6.065], [6.515, 1.49, 10.044], [5.652, 2.505, 7.698], [5.031, 6.703, 9.689], [6.591, 6.39, 10.256], [10.35, 5.496, 12.452], [0.326, 8.301, 8.69], [9.993, 9.543, 12.393], [5.387, 7.601, 8.298], [7.51, 8.94, 7.231], [8.644, 8.549, 15.102], [4.856, 4.168, 14.281], [2.685, 3.723, 8.033], [7.8, 0.941, 7.822], [0.975, 3.345, 11.163], [9.202, 10.196, 5.676], [6.834, 2.73, 11.057], [0.176, 9.542, 6.007], [3.949, 3.695, 10.648], [9.549, 5.746, 5.928], [5.435, 9.681, 15.081], [1.507, 7.956, 11.61], [5.148, 8.707, 6.036], [6.307, 1.23, 8.469], [0.181, 9.492, 7.622], [2.652, 8.61, 10.625], [4.284, 4.719, 16.94], [9.88, 8.319, 9.968], [4.238, 2.203, 16.094], [7.331, 5.188, 9.379], [5.132, 10.328, 6.292], [9.243, 2.337, 14.509], [1.743, 5.409, 6.092], [5.978, 4.854, 8.534], [0.292, 4.784, 11.006], [0.517, 6.892, 7.899], [3.65, 2.344, 9.717], [4.888, 3.683, 15.826], [0.481, 6.482, 6.325], [0.49, 7.967, 5.54], [2.345, 2.781, 5.607], [3.814, 0.568, 5.747], [4.069, 7.686, 10.558], [1.898, 8.566, 9.187], [9.637, 6.902, 12.115], [2.765, 4.144, 6.462], [6.256, 7.944, 6.967], [7.65, 3.926, 10.309], [4.308, 9.183, 16.159], [8.501, 5.274, 8.204], [5.312, 3.258, 11.476], [6.557, 0.323, 5.63], [7.849, 10.387, 6.56], [7.332, 7.623, 15.139], [6.518, 10.509, 15.956], [1.267, 0.123, 5.435], [1.02, 2.523, 9.756], [5.297, 0.058, 7.918], [2.272, 2.344, 8.778], [1.971, 1.234, 7.648], [5.749, 4.013, 7.144], [7.004, 6.656, 6.349], [10.365, 8.263, 11.572], [9.883, 2.286, 24.866], [9.584, 2.281, 19.708], [4.387, 6.2, 19.248], [0.515, 5.704, 21.231], [1.834, 0.503, 21.552], [3.485, 4.034, 25.292], [2.042, 7.533, 23.77], [4.633, 5.783, 24.858], [0.267, 5.624, 17.815], [4.514, 0.536, 21.25], [7.06, 7.539, 21.543], [9.881, 5.785, 24.874], [5.883, 5.784, 23.274], [5.925, 0.532, 25.24], [0.502, 2.346, 21.245], [1.737, 4.046, 21.65], [8.733, 7.536, 25.301], [9.809, 9.778, 19.412], [8.736, 0.542, 25.3], [9.124, 4.014, 17.708], [8.734, 4.034, 25.296], [4.632, 9.28, 24.864], [0.387, 9.391, 21.196], [0.632, 9.278, 23.289], [8.038, 0.918, 18.042], [8.366, 4.031, 19.932], [9.151, 4.492, 13.051], [0.676, 4.036, 25.239], [9.807, 7.62, 21.213], [6.107, 8.39, 14.25], [7.021, 4.083, 21.61], [3.16, 9.282, 23.476], [9.767, 0.579, 21.577], [4.412, 1.972, 19.134], [3.085, 7.528, 20.121], [8.412, 2.286, 23.477], [0.676, 0.535, 25.239], [7.298, 7.535, 23.767], [4.546, 4.07, 20.899], [3.485, 7.533, 25.291], [9.884, 9.284, 24.876], [5.694, 5.778, 21.079], [8.411, 9.287, 23.49], [3.157, 5.783, 23.475], [8.36, 0.6, 20.041], [0.639, 2.284, 23.283], [7.152, 5.768, 19.617], [6.998, 0.49, 21.57], [0.631, 5.788, 23.287], [3.164, 2.282, 23.482], [5.926, 4.04, 25.239], [5.548, 2.332, 21.112], [3.485, 0.531, 25.295], [5.705, 9.261, 21.087], [9.718, 4.029, 21.45], [1.329, 9.061, 15.337], [6.491, 3.48, 16.262], [7.299, 0.536, 23.772], [1.79, 7.484, 21.69], [8.41, 5.786, 23.486], [5.925, 7.53, 25.235], [8.408, 7.421, 19.826], [7.296, 4.036, 23.767], [3.019, 0.505, 19.769], [4.632, 2.283, 24.871], [10.247, 5.769, 15.894], [5.886, 2.29, 23.288], [1.355, 3.961, 17.62], [0.675, 7.535, 25.248], [5.886, 9.279, 23.282], [2.047, 4.033, 23.766], [2.048, 0.532, 23.768], [6.701, 7.598, 16.654], [2.116, 0.438, 17.796], [9.469, 7.634, 18.013], [8.175, 9.452, 17.202], [3.796, 6.728, 14.932], [6.964, 2.435, 19.673], [5.186, 6.121, 13.574], [7.221, 9.201, 19.54], [1.801, 9.125, 19.702], [3.339, 1.072, 12.582], [1.792, 0.958, 13.96], [10.297, 10.362, 14.42], [10.096, 0.159, 16.609], [3.185, 4.073, 18.979], [9.676, 5.656, 19.619], [1.735, 2.205, 19.628], [0.81, 9.044, 17.666], [4.487, 7.008, 17.069], [6.102, 1.724, 17.559], [4.538, 7.512, 21.494], [1.91, 7.031, 17.273], [2.906, 0.377, 15.776], [2.601, 3.485, 11.625], [7.23, 6.101, 14.557], [1.749, 5.886, 19.616], [8.508, 4.382, 15.627], [0.175, 2.068, 17.83], [4.302, 9.173, 19.499], [1.582, 6.9, 15.041], [0.041, 2.454, 12.141]]}, "notes_on_the_results": {"known_limit": "Where our DFT code holds a lanthanide's 4f shell in the core, it uses pslibrary's PAW files with an added f projector. That projector was set by agreement with VASP, so a repeat in VASP isn't wholly independent. "}, "run_times": ["melt and quench of 2 cells with the learned potential PET-MAD, 64 runs (174 atoms): 2,714 to 5,619 s each on 4 vCPUs (AMD EPYC, Intel Xeon).", "r²SCAN relaxation in our DFT code, 128 runs (174 atoms): 144 to 793 s each on 16 vCPUs (AMD EPYC, Intel Xeon).", "HSE06 single point in our DFT code, 4 runs (174 atoms): 538 to 1,112 s each on 16 vCPUs (AMD EPYC, Intel Xeon)."]}